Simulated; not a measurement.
{"formula": "Sr2CrTaO6", "space_group": "I4/m", "property": "magnetic ground state among collinear orders", "method": {"name": "r²SCAN+U (U = 1 eV on Cr)", "program": "dft", "known_error": "On oxides and halides with a U in our tests, it told rightly whether a magnet has a net moment or is an antiferromagnet in 158 of 184, missed measured ordered moments by 0.3 μB on average, and gave an order to 10 of 11 that really have none. Its competing phases and elements may have used one too. Put on one zero, their energies agreed within 0.13 meV per atom in nine of ten, but about one magnetic run in fifty ended in another state."}, "notes": ["The moments are spins alone, and a site's is that within a sphere whose radius is about 0.4 of its atom's shortest bond.", "The values with spin–orbit coupling rest on a further run, with no atom moved and the spins started along c. All the others leave it out.", "In our tests on oxides, the gap in r²SCAN with a U missed measured ones by 0.5 eV on average, and was about as often too wide as too narrow."], "caution": "Some of these results are doubtful; see the notes after them.", "structure": {"cell": {"a": 5.565, "c": 7.926}, "sites": [["Sr", "4d", 0, 0.5, 0.25], ["Cr", "2a", 0, 0, 0], ["Ta", "2b", 0, 0, 0.5], ["O", "4e", 0, 0, 0.2503], ["O", "8h", 0.2222, 0.2785, 0]], "relaxed_in": "r²SCAN+U (U = 1 eV on Cr)", "starting_structure": "a calculated one from the Open Quantum Materials Database"}, "values": {"magnetic_order": "antiferromagnetic", "kind_of_order_is_decided_in_this_method": true, "net_moment_μB_per_formula_unit": 0.0, "site_moments_μB": {"Cr": [2.38, -2.38]}, "with_spin_orbit": {"sizes_of_spin_moments_μB": {"Cr": 2.38}}, "without_it_on_the_same_k_points": {"sizes_of_spin_moments_μB": {"Cr": 2.38}}, "list_of_orders": [{"order": "the ground state's order (spins opposed in none of the Cr–Cr pairs at 5.56 Å and all at 5.58 Å)", "energy_meV_per_magnetic_atom": -21}, {"order": "spins opposed in all of the Cr–Cr pairs at 5.56 Å and half at 5.58 Å", "energy_meV_per_magnetic_atom": -19.4}, {"order": "spins opposed in half of the Cr–Cr pairs at 5.56 Å and half at 5.58 Å", "energy_meV_per_magnetic_atom": -17.1}, {"order": "parallel spins", "energy_meV_per_magnetic_atom": 0}]}, "ground_state": {"method": "r²SCAN+U", "program": "dft", "energy_above_hull_meV_per_atom": 0}, "notes_on_the_results": {"notes": ["By their coarse meshes of k-points, the list's energies can be several meV off.", "Spins are parallel out to 5.56 Å, and opposed in all of the Cr–Cr pairs at 5.58 Å and in none at 7.87 Å. The spins form alternating (001) layers, 4.0 Å apart.", "This is the lowest state found from five collinear starts. The list's distances and energies, per Cr, are from rougher runs with fewer k-points, on the structure relaxed from parallel spins. With the full k-points, and relaxed only where that promised a gain, this state lies 21 meV per Cr below parallel spins. Relaxing this order promised next to no gain, so its structure is the one to which the parallel start relaxed. The list leaves out the state without moments, which lies at +2932."]}}